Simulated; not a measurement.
{"formula": "AgVAsO6", "space_group": "C2/c", "property": "band gap and magnetic moments under pressure", "method": {"name": "r²SCAN, from cells of slightly less and more volume with the shape and atoms relaxed, at 0 K", "program": "dft", "known_error": "In our tests of r²SCAN on nine mostly stiff crystals without moments, the gap's dE/d ln V was on average 1.0 eV from the measured one and its dE/dP 7 meV per GPa, though a soft crystal's error per GPa can be many times that, and those tests say nothing of a magnet's slopes."}, "notes": ["The remaining notes are on the crystal's structure and ground state.", "r²SCAN can choose the wrong magnetic order, or give one to a crystal that really has none."], "caution": "Some of these results are doubtful; see the notes after them.", "values": {"gap_slope_with_pressure_meV_per_GPa": 5.2, "gap_slope_with_log_volume_eV": -0.48, "least_direct_gap_slope_with_log_volume_eV": -0.73, "log_moment_slope_with_log_volume": 0.41, "hydrostatic_bulk_modulus_GPa": 92.2}, "structure": {"cell": {"a": 4.804, "b": 8.804, "c": 9.534, "beta": 92.13}, "sites": [["Ag", "4a", 0, 0, 0], ["V", "4e", 0, 0.3034, 0.25], ["As", "4e", 0, 0.631, 0.25], ["O", "8f", 0.1431, 0.4723, 0.3527], ["O", "8f", 0.1983, 0.2308, 0.8535], ["O", "8f", 0.1999, 0.156, 0.3621]], "relaxed_in": "r²SCAN", "starting_structure": "a calculated one from the Alexandria database"}, "ground_state": {"method": "r²SCAN", "program": "dft", "energy_above_hull_meV_per_atom": 73, "band_gap_eV": 0.48, "magnetic_order": "antiferromagnetic", "kind_of_order_is_decided_in_this_method": false}, "notes_on_the_results": {"notes": ["With 2% less and more volume (steps of 0.02 in ln V), and the shape and atoms relaxed, in the same magnetic order, the pressure changes by +1.98 and −1.71 GPa, which is a bulk modulus of 92.2 GPa. Each 1% of volume changes a by 0.07%, b by 0.24% and c by 0.70%, and the angles too.", "The r²SCAN gap changes by +9 meV when squeezed and by −11 meV when stretched, so dE/d ln V is −0.48 eV and dE/dP is 5.2 meV per GPa.", "The least direct gap changes by +14 meV when squeezed and by −15 meV when stretched, so its dE/d ln V is −0.73 eV and its dE/dP is 7.9 meV per GPa.", "The integral of the spin density's size, which is 0.10 μB per atom, changes by −0.85% when squeezed and by +0.78% when stretched, so d ln m/d ln V is 0.41.", "A slope of under 1 eV in the volume is within the method's error, so even its sign is unsure.", "The remaining notes are on the crystal's structure and ground state.", "The crystal's relaxation began in space group P-31c with 18 atoms in the primitive cell, and didn't keep that symmetry.", "The magnetic order is undecided, since the states that were compared may fill their orbitals differently.", "Against the structure on which the magnetic orders were first compared, the lowest one's relaxation strains the crystal by up to 3.3% and shifts atoms by up to 0.36 Å.", "Without a U, the gap in r²SCAN of a compound with moments on an open d shell can be several times too narrow."]}, "run_times": {"this_property": ["r²SCAN relaxation in a fixed cell, 9 runs (36 atoms, 96 k-points, spin-polarised): from 67 s (3 steps) to 2.3 min (5 steps) on 16 vCPUs (AMD EPYC), summing to 14 min.", "r²SCAN single point with band energies, 3 runs (36 atoms, 96 k-points, spin-polarised): from 53 s to 60 s (both of those: bands at 60 k-points) on 16 vCPUs (AMD EPYC), summing to 2.8 min.", "Together these used 4.4 vCPU-hours."]}}